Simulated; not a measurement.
{"title": "HCl splitting its H–Cl bond, from starts over Ga and PH, on bare GaP(110) (after 1 HCl)", "sort": "an anion's further protonation", "process": "chemical etching, by neutral molecules or atoms in a vacuum, with no ions, light or solvent", "equation": "*PH + HCl(g) → Cl (on 1 Ga) + *PH–H", "notation": "A star marks an atom that is bound to the rest of the solid, a dot a dangling bond, and (g) one molecule or atom in the gas. A cation is written with every halogen that touches it, shared ones included, and without its other anions, so that isn't its valence.", "surface": "bare GaP(110). The surface had already been through *Ga + *P + HCl(g) → *Ga–Cl + *P–H. Each earlier step gave the lowest such product that a search found, whatever its barrier.", "molecules": ["HCl, hydrogen chloride"], "series": [{"series": "A molecule parts over two of the surface's atoms (the etchant: HCl; the proton's relay: none; the earlier steps: 1 × HCl on one anion; the atoms to which its halves are drawn: a cation and PH)", "what_changes": "the surface and its site", "here": "bare GaP(110); Ga and PH"}, {"series": "A molecule parts over two of the surface's atoms (the etchant: HX; the proton's relay: none; the surface: bare GaP(110); the earlier steps: 1 × HX on one P; the atoms to which its halves are drawn: Ga and PH)", "what_changes": "the halogen X", "here": "Cl"}], "method": {"slab": "The slab was cut from the bulk crystal, with 5 atomic layers and a bare, relaxed back. The lowest 2 are held. For this record DFT relaxed all but the 24 held atoms of the slab's 62 (Ga₃₀P₃₀HCl), in a periodic cell of 11.53 by 10.87 Å at 90° (1.25 nm²) that is 25 Å high.", "dft": "Plane-wave PAW DFT, with a cutoff of 510 eV (around which the plane waves fade out), a 2×2 mesh of k-points shifted from Γ by 0.5 and 0.5 of a step, Gaussian smearing of 0.01 eV and a dipole correction. Each gas is one molecule in a box, at the same cutoff. Structures were converged on r²SCAN+rVV10's own forces, to 0.03 eV/Å unless a doubt says otherwise, by our optimiser, in which a learned potential only chooses the next point. Each energy is then a single point with a search for lower electronic states, magnetic ones included. The values in HSE06-D3(BJ), rev-vdW-DF2, RPBE and ωB97M-V are such single points on r²SCAN+rVV10's structures, and not those methods' own minima or saddles. RPBE has no dispersion term, so can put a state that dispersion binds, as it does a large adsorbed molecule, far too high.", "search": "Paths were searched with the potential PET-MAD (PET-MAD-S 1.6, learned from r²SCAN without spin), with D3(BJ) added. From 5 choices of reacting atoms it relaxed 98 poses with the bonds half made, tried to climb from 6 of them to saddles, and drove the bonds from 26 other starts, and found 1 path. The choices were of these sorts: over two bonded atoms; over two atoms that aren't bonded. 3 of the lowest paths were then tried in DFT. The record gives one that runs downhill from the gas if there is one, and otherwise the lowest, preferring those without side reactions. Each saddle has a negative curvature in DFT, and was followed down on both sides. A lower path, or another reaction altogether, may exist. Any barrier between the gas and the path's start wasn't searched for in DFT. Beside those counts, a second search from 26 new starts, with another learned potential, offered DFT two further paths. The path that is given came from it.", "zero_point_terms": "They are harmonic, from the vibrations of 9 atoms at and around the reacting bonds, with all the others held.", "warnings": "The optimiser's points go through the program's interface for dynamics, which can warn of a trajectory's energy whenever the search jumps to an unrelated structure. A real change of electronic state at a given structure shows against its single point, and is then listed as a doubt."}, "known_errors": ["This sort of step hasn't been checked against measurements. Where 17 saddles from the same search were set against experiments, mostly for small molecules on silicon and metals, r²SCAN+rVV10's energy from the gas was off by 0.38 eV on average (70% of their mean size), and too low in 16.", "In a random 44 steps with a whole barrier, a harder search from another seed moved that by a mean 0.04 eV (3%), and lowered no highest saddle by over 0.05 eV, but in two it found only a barrier 0.3 or 0.5 eV (5 or 48%) higher. Of eight with a partial or stray path, it lowered one by 1.05 eV (75% of those barriers' mean). Of 11 with no barrier, it gave a saddle in one. ", "Energies are electronic ones, extrapolated to no smearing, with no zero-point, thermal or entropy terms and no spin–orbit coupling. They hold for this slab and coverage, and the slab's size wasn't varied for this case.", "A surface that earlier steps prepared may not be in its lowest form. "], "reacting_bonds": {"mechanism_searched": "The molecule's Cl is drawn towards Ga, but may end elsewhere. Its H goes to PH.", "site_and_mechanism": "over two bonded atoms", "bonds_to_form": ["P55–H64"], "bonds_to_break": ["Cl63–H64"], "pairs_that_the_search_drew_together": ["Ga51–Cl63"], "bonds_free_to_break_or_stay": ["Ga51–P55"]}, "outcome": "One saddle was found on the path.", "values": [{"quantity": "barrier", "definition": "The energy of the saddle less that of the path's start.", "eV": {"r²SCAN+rVV10": 0.94, "HSE06-D3(BJ)": 0.99, "rev-vdW-DF2": 0.88, "RPBE": 0.87, "ωB97M-V": 1.06}, "agreement": "The slab's 4 methods with dispersion span 0.18 eV, or 19% of r²SCAN+rVV10's value.", "zero_point_term_to_add_eV": {"r²SCAN+rVV10": -0.06}}, {"quantity": "saddle's energy from the gas", "definition": "The energy of the saddle less that of the reactants apart. It's negative where the saddle lies below the gas's level.", "eV": {"r²SCAN+rVV10": 0.08, "HSE06-D3(BJ)": 0.15, "rev-vdW-DF2": 0.13, "RPBE": 0.62, "ωB97M-V": 0.37}, "agreement": "The slab's 4 methods with dispersion agree on the sign, and span 0.29 eV. RPBE, without dispersion, has the same sign as r²SCAN+rVV10.", "zero_point_term_to_add_eV": {"r²SCAN+rVV10": -0.04}}, {"quantity": "reverse barrier", "definition": "The energy of the saddle less that of the path's end.", "eV": {"r²SCAN+rVV10": 0.64, "HSE06-D3(BJ)": 0.69, "rev-vdW-DF2": 0.59, "RPBE": 0.63, "ωB97M-V": 0.96}, "agreement": "The slab's 4 methods with dispersion span 0.37 eV, or 58% of r²SCAN+rVV10's value.", "zero_point_term_to_add_eV": {"r²SCAN+rVV10": -0.11}}, {"quantity": "adsorption energy", "definition": "The energy of the path's start less that of the reactants apart. It's negative where the gas binds, before it reacts. Only places near the reacting sites were searched.", "eV": {"r²SCAN+rVV10": -0.85, "HSE06-D3(BJ)": -0.84, "rev-vdW-DF2": -0.75, "RPBE": -0.25, "ωB97M-V": -0.69}, "agreement": "The slab's 4 methods with dispersion agree on the sign, and span 0.16 eV, or 19% of r²SCAN+rVV10's value. RPBE, without dispersion, has the same sign as r²SCAN+rVV10.", "zero_point_term_to_add_eV": {"r²SCAN+rVV10": 0.01}}, {"quantity": "reaction energy", "definition": "The energy of the path's end less that of the reactants apart. It's negative where the step releases energy. The product is the minimum in which this path ends, and may not be the lowest.", "eV": {"r²SCAN+rVV10": -0.56, "HSE06-D3(BJ)": -0.55, "rev-vdW-DF2": -0.45, "RPBE": -0.01, "ωB97M-V": -0.59}, "agreement": "The slab's 4 methods with dispersion agree on the sign, and span 0.14 eV, or 25% of r²SCAN+rVV10's value.", "zero_point_term_to_add_eV": {"r²SCAN+rVV10": 0.07}}], "rate_constants": {"about": "log₁₀ of rates in s⁻¹ over one saddle at one site, by harmonic transition-state theory. Each takes its method's energies, and r²SCAN+rVV10's quantum vibrations of the atoms that the zero-point terms cover, with those under 50 cm⁻¹ raised to that. The spread is that of the methods with dispersion. It isn't the whole error, since tunnelling, other paths, anharmonic motion and the other atoms' entropy are left out. None is given where a barrier is too low for the theory, or from a molecule that the method binds by under 3kT. They haven't been checked against measurements, and aren't rates of growth or etching.", "tables": [{"of": "From the gas over the saddle. It's for a free site and an ideal gas at 1 Torr, and holds while adsorbed molecules mostly desorb again. None is given where they would mostly fill the site.", "rates": [{"celsius": 250, "log10_per_second": {"r²SCAN+rVV10": 2.3, "HSE06-D3(BJ)": 1.7, "rev-vdW-DF2": 1.9, "RPBE": -2.8, "ωB97M-V": -0.4}, "spread_in_decades": 2.7}, {"celsius": 600, "log10_per_second": {"r²SCAN+rVV10": 2.7, "HSE06-D3(BJ)": 2.3, "rev-vdW-DF2": 2.4, "RPBE": -0.4, "ωB97M-V": 1.0}, "spread_in_decades": 1.7}]}, {"of": "From the path's start over the saddle. The molecule can desorb instead, so this doesn't rank gases by how readily they react.", "rates": [{"celsius": 25, "log10_per_second": {"r²SCAN+rVV10": -2.2, "HSE06-D3(BJ)": -3.1, "rev-vdW-DF2": -1.2, "RPBE": -0.9, "ωB97M-V": -4.3}, "spread_in_decades": 3.1}, {"celsius": 250, "log10_per_second": {"r²SCAN+rVV10": 4.5, "HSE06-D3(BJ)": 3.9, "rev-vdW-DF2": 5.0, "RPBE": 5.1, "ωB97M-V": 3.2}, "spread_in_decades": 1.8}, {"celsius": 600, "log10_per_second": {"r²SCAN+rVV10": 8.0, "HSE06-D3(BJ)": 7.7, "rev-vdW-DF2": 8.3, "RPBE": 8.4, "ωB97M-V": 7.3}, "spread_in_decades": 1.0}]}, {"of": "Backwards from the path's end over the saddle.", "rates": [{"celsius": 25, "log10_per_second": {"r²SCAN+rVV10": 3.3, "HSE06-D3(BJ)": 2.4, "rev-vdW-DF2": 4.2, "RPBE": 3.5, "ωB97M-V": -2.1}, "spread_in_decades": 6.3}, {"celsius": 250, "log10_per_second": {"r²SCAN+rVV10": 7.3, "HSE06-D3(BJ)": 6.7, "rev-vdW-DF2": 7.8, "RPBE": 7.4, "ωB97M-V": 4.2}, "spread_in_decades": 3.6}, {"celsius": 600, "log10_per_second": {"r²SCAN+rVV10": 9.4, "HSE06-D3(BJ)": 9.1, "rev-vdW-DF2": 9.7, "RPBE": 9.5, "ωB97M-V": 7.6}, "spread_in_decades": 2.1}]}]}, "notes": ["A separate search over sites and conformers found no product of this equation alone that lies more than 0.05 eV below this path's."], "states": {"about": "All of these are r²SCAN+rVV10's, unless a key names another method. An atom's number is its place in the cell, and a bonded neighbour is any atom within about 1.3 times the sum of the covalent radii, which at a saddle can be a mere contact. Energies count from the surface before the step, with any arriving gas far away. An imaginary wavenumber is from DFT's curvature along a direction that the optimiser's model gave, so its size is a lower limit. Stiff vibrations are the harmonic ones above 1300 cm⁻¹, of the atoms around the reacting bonds alone. A slab's gap and edges are those of the whole thin slab at its k-points, surface states and underside included, so they aren't the material's own. Those points omit Γ, so they can overstate even the slab's gap, and serve only to compare states. Where a molecule has no bound empty level, its LUMO is a state of its box. The dipole is the whole cell's, and is positive where its positive end is on top.", "in_order": [{"state": "the surface before the step", "is": "a minimum", "lengths_Å": {"Ga51–P55": 2.33}, "stiff_vibrations_per_cm": [2408], "bonded_neighbours_Å": {"Ga51": "P57 2.27, P45 2.30, P55 2.33", "P55": "H62 1.41, Ga51 2.33, Ga40 2.37, Ga49 2.42"}, "bader_charges_e": {"Ga51": 0.86, "P55": -0.11}, "gap_eV": {"r²SCAN+rVV10": 1.84, "HSE06-D3(BJ)": 2.27}, "band_edges_from_the_vacuum_eV": {"r²SCAN+rVV10": {"highest_filled": -6.07, "lowest_empty": -4.23}, "HSE06-D3(BJ)": {"highest_filled": -6.32, "lowest_empty": -4.04}}, "dipole_e_Å": -0.16}, {"state": "the arriving gas", "is": "a molecule of HCl", "lengths_Å": {"Cl63–H64": 1.28}, "stiff_vibrations_per_cm": [2972], "bonded_neighbours_Å": {"Cl63": "H64 1.28", "H64": "Cl63 1.28"}, "bader_charges_e": {"Cl63": -0.29, "H64": 0.29}, "homo_lumo_gap_eV": {"r²SCAN+rVV10": 7.77, "HSE06-D3(BJ)": 8.29}}, {"state": "the path's start", "is": "a minimum", "energy_eV": -0.85, "lengths_Å": {"P55–H64": 3.14, "Cl63–H64": 1.47, "Ga51–Cl63": 2.42, "Ga51–P55": 2.36}, "stiff_vibrations_per_cm": [2404], "bonded_neighbours_Å": {"Ga51": "P57 2.31, P45 2.33, P55 2.36, Cl63 2.42", "P55": "H62 1.42, Ga40 2.34, Ga51 2.36, Ga49 2.37", "Cl63": "H64 1.47, Ga51 2.42", "H64": "Cl63 1.47, Cl61 1.69"}, "bader_charges_e": {"Ga51": 1.0, "P55": -0.13, "Cl63": -0.48, "H64": 0.42, "sum over the atoms from the gas": -0.06}, "gap_eV": {"r²SCAN+rVV10": 1.88, "HSE06-D3(BJ)": 2.31}, "dipole_e_Å": 0.02, "other_bonds_since_the_reactants": "Cl61–H64 formed"}, {"state": "the saddle", "is": "a saddle", "energy_eV": 0.08, "lengths_Å": {"P55–H64": 1.68, "Cl63–H64": 1.64, "Ga51–Cl63": 2.34, "Ga51–P55": 2.59}, "angles_deg": {"Cl63–H64–P55": 162, "Ga51–P55–H64": 53}, "imaginary_wavenumber_per_cm": 612, "stiff_vibrations_per_cm": [2404], "bonded_neighbours_Å": {"Ga51": "P57 2.27, P45 2.31, P55 2.59, Cl63 2.34", "P55": "H62 1.42, H64 1.68, Ga40 2.44, Ga49 2.44, Ga51 2.59", "Cl63": "H64 1.64, Ga51 2.34", "H64": "Cl63 1.64, P55 1.68"}, "bader_charges_e": {"Ga51": 1.01, "P55": -0.06, "Cl63": -0.48, "H64": 0.19, "sum over the atoms from the gas": -0.29}, "gap_eV": {"r²SCAN+rVV10": 1.84, "HSE06-D3(BJ)": 2.28}, "dipole_e_Å": -0.23}, {"state": "the path's end", "is": "a minimum", "energy_eV": -0.56, "lengths_Å": {"P55–H64": 1.41, "Cl63–H64": 2.84, "Ga51–Cl63": 2.14, "Ga51–P55": 3.46}, "stiff_vibrations_per_cm": [2388, 2431], "bonded_neighbours_Å": {"Ga51": "Cl63 2.14, P57 2.27, P45 2.30", "P55": "H62 1.41, H64 1.41, Ga40 2.37, Ga49 2.42", "Cl63": "Ga51 2.14", "H64": "P55 1.41"}, "bader_charges_e": {"Ga51": 1.06, "P55": 0.7, "Cl63": -0.57, "H64": -0.5, "sum over the atoms from the gas": -1.07}, "gap_eV": {"r²SCAN+rVV10": 1.84, "HSE06-D3(BJ)": 2.28}, "dipole_e_Å": -0.3}]}, "structures": {"about": "Positions in Å of the reacting groups and the atoms that hold them, with the vacuum along +z. The minima and saddles are r²SCAN+rVV10's. The slab is periodic in its plane, so two bonded atoms may be printed a cell apart.", "the path's start": "Ga40 5.76 2.79 11.87; P45 7.69 -1.38 11.98; Ga49 3.73 0.13 13.79; Ga51 7.80 0.17 13.72; P55 5.76 1.36 13.72; P57 9.62 1.52 14.13; Cl61 4.18 -1.06 15.73; H62 5.78 2.19 14.87; Cl63 7.34 -1.07 15.75; H64 5.87 -1.08 15.70", "the saddle": "Ga40 5.78 2.72 11.89; P45 7.68 -1.38 11.95; Ga49 3.59 0.07 13.91; Ga51 8.02 0.13 13.67; P55 5.71 1.28 13.85; P57 9.67 1.62 14.11; Cl61 3.68 -1.15 15.71; H62 5.76 2.23 14.90; Cl63 7.34 -0.94 15.63; H64 6.31 0.05 14.84", "the path's end": "Ga40 5.76 2.79 11.89; P45 7.68 -1.39 11.96; Ga49 3.59 0.01 13.93; Ga51 8.32 -0.26 13.85; P55 5.41 1.60 13.92; P57 9.65 1.55 14.11; Cl61 3.80 -1.16 15.74; H62 5.03 2.61 14.83; Cl63 7.68 -1.17 15.69; H64 6.60 1.21 14.57"}, "run_times": ["search for the lowest product with the learned potential PET-MAD and D3(BJ), 2 runs (62 to 64 atoms): 108 to 197 s each on 16 vCPUs (Intel Xeon).", "r²SCAN+rVV10 relaxation, with the learned potential PET-MAD choosing the steps, 7 runs (60 to 64 atoms): 58 to 200 s each on 16 vCPUs (AMD EPYC, Intel Xeon).", "r²SCAN+rVV10 single point, with a search for lower electronic states, 10 runs (60 to 64 atoms): 78 to 260 s each on 16 vCPUs (AMD EPYC, Intel Xeon).", "r²SCAN+rVV10 relaxation of a molecule in the DFT code, with the learned potential PET-MAD choosing the steps (2 atoms): 11 s on 8 vCPUs (AMD EPYC).", "r²SCAN+rVV10 single point of a molecule in the DFT code, with a search for lower electronic states (2 atoms): 14 s on 8 vCPUs (AMD EPYC).", "relaxations with the learned potential PET-MAD and D3(BJ) (62 atoms): 59 s on 8 vCPUs (AMD EPYC).", "search for the step's paths with the learned potential PET-MAD and D3(BJ) (64 atoms): 2,384 s on 16 vCPUs (Intel Xeon).", "starts for a second search with the learned potential PET-MAD and D3(BJ) (64 atoms): 83 s on 8 vCPUs (Intel Xeon).", "searches for saddles and their ends with a learned potential, and not DFT (64 atoms): 70 s on one shared H100.", "single points on a second search's paths with the learned potential PET-MAD and D3(BJ) (64 atoms): 34 s on 4 vCPUs (AMD EPYC).", "r²SCAN+rVV10 search for saddles and their ends in the DFT code, with the learned potential PET-MAD choosing the steps (64 atoms): 496 s on 16 vCPUs (AMD EPYC).", "rev-vdW-DF2 single point of a molecule in the DFT code, with a search for lower electronic states (2 atoms): 8 s on 8 vCPUs (AMD EPYC).", "RPBE single point of a molecule in the DFT code, with a search for lower electronic states (2 atoms): 5 s on 8 vCPUs (AMD EPYC).", "HSE06-D3(BJ) single point of a molecule in the DFT code, with a search for lower electronic states (2 atoms): 11 s on 8 vCPUs (AMD EPYC).", "ωB97M-V single point of a molecule in the DFT code, with a search for lower electronic states (2 atoms): 29 s on 8 vCPUs (AMD EPYC).", "rev-vdW-DF2 single point, with a search for lower electronic states (62 atoms): 198 s on 16 vCPUs (Intel Xeon).", "RPBE single point, with a search for lower electronic states (62 atoms): 50 s on 16 vCPUs (AMD EPYC).", "HSE06-D3(BJ) single point, with a search for lower electronic states (62 atoms): 25 s on one H100.", "ωB97M-V single point, with a search for lower electronic states (62 atoms): 40 s on one H100.", "rev-vdW-DF2 single points on 3 structures in the DFT code, with a search for lower electronic states (64 atoms): 255 s on 16 vCPUs (Intel Xeon).", "RPBE single points on 3 structures in the DFT code, with a search for lower electronic states (64 atoms): 239 s on 16 vCPUs (Intel Xeon).", "HSE06-D3(BJ) single points on 3 structures in the DFT code, with a search for lower electronic states (64 atoms): 68 s on one H100.", "ωB97M-V single points on 3 structures in the DFT code, with a search for lower electronic states (64 atoms): 136 s on one H100.", "r²SCAN+rVV10 force constants by finite differences in the DFT code, 4 runs (62 to 64 atoms): 446 to 1,514 s each on 16 vCPUs (AMD EPYC, Intel Xeon).", "r²SCAN+rVV10 force constants by finite differences in the DFT code (2 atoms): 21 s on 8 vCPUs (AMD EPYC)."]}